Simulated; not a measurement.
{"formula": "ScPSe2S2", "space_group": "P-1", "property": "band gap under pressure", "method": {"name": "r²SCAN+rVV10, from cells of slightly less and more volume with the shape and atoms relaxed, at 0 K", "program": "dft", "known_error": "In our tests of r²SCAN on nine mostly stiff crystals without moments, the gap's dE/d ln V was on average 1.0 eV from the measured one and its dE/dP 7 meV per GPa, though a soft crystal's error per GPa can be many times that."}, "notes": ["Its molecules, chains or layers are only weakly bound to one another, so the modulus, and any slope per GPa, is rough.", "The remaining notes are on the crystal's structure and ground state.", "The gap in r²SCAN+rVV10 is typically 20 to 30% too narrow, by our tests."], "caution": "Some of these results are doubtful; see the notes after them.", "structure": {"cell": {"a": 6.297, "b": 6.659, "c": 6.707, "alpha": 84.71, "beta": 87.87, "gamma": 83.47}, "sites": [["Sc", "2i", 0.2034, 0.1943, 0.0635], ["P", "2i", 0.3088, 0.7665, 0.8063], ["Se", "2i", 0.1028, 0.5293, 0.7578], ["Se", "2i", 0.3955, 0.7742, 0.1227], ["S", "2i", 0.0914, 0.0204, 0.7479], ["S", "2i", 0.4222, 0.2476, 0.3646]], "relaxed_in": "r²SCAN+rVV10", "starting_structure": "a calculated one from the Open Quantum Materials Database"}, "values": {"gap_slope_with_pressure_meV_per_GPa": -40.9, "gap_slope_with_log_volume_eV": 0.93, "least_direct_gap_slope_with_log_volume_eV": 0.89, "hydrostatic_bulk_modulus_GPa": 22.8}, "ground_state": {"method": "r²SCAN+rVV10", "program": "dft", "energy_above_hull_meV_per_atom": 3, "band_gap_eV": 1.6, "magnetic_order": "none"}, "notes_on_the_results": {"notes": ["With 2% less and more volume (steps of 0.02 in ln V), and the shape and atoms relaxed, the pressure changes by +0.50 and −0.41 GPa, which is a bulk modulus of 22.8 GPa. Each 1% of volume changes a by 0.11%, b by 0.18% and c by 0.68%, and the angles too.", "The r²SCAN+rVV10 gap changes by −18 meV when squeezed and by +19 meV when stretched, so dE/d ln V is 0.93 eV and dE/dP is −40.9 meV per GPa.", "The least direct gap changes by −18 meV when squeezed and by +18 meV when stretched, so its dE/d ln V is 0.89 eV and its dE/dP is −39.0 meV per GPa.", "A slope of under 1 eV in the volume is within the method's error, so even its sign is unsure."]}, "run_times": {"this_property": ["r²SCAN+rVV10 relaxation in a fixed cell, 11 runs (12 atoms, 144 k-points): from 13 s (1 step) to 51 s (6 steps) on 16 vCPUs (Intel Xeon), summing to 6.5 min.", "r²SCAN+rVV10 single point with band energies, 3 runs (12 atoms, 36 k-points): from 7 s to 14 s (both of those: bands at 88 k-points) on 16 vCPUs, summing to 32 s.", "Together these used 1.9 vCPU-hours."]}}